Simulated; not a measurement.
{"formula": "RhPd6Cu", "space_group": "P4/mmm", "property": "optical response and colour of a metal", "method": {"name": "r²SCAN", "program": "dft", "known_error": "In our tests on 21 metals, its reflectance near 633 nm missed the measured one by 4 percentage points in the median, but by 19 to 28 in copper, TiN and AuAl₂, and in an earlier test by 38 in VN."}, "notes": ["The spectrum is that of independent particles, without local fields or spin–orbit coupling. The free electrons' damping isn't calculated, but taken as 0.1 eV. The transitions between bands are smeared by 0.1 eV, and their lifetimes, which would smooth peaks and dips, are left out.", "A reflectance is a flat surface's at normal incidence, and the colour is that of its mirror reflection in daylight. They and ε are means over polarisations. The film is free-standing and has that mean ε, and the sunlight is AM1.5G. The sphere is far smaller than the wavelength, and a value for a range is a mean over photon energy.", "These are the figures of the magnetic order that is given, and can change much with that order. The plasma energy and colour can be far off if the moments are false.", "The lowest plasmon is taken as the first energy at which ε₁ rises through zero with an ε₂ under 2, or under 5 if that zero is sharp. The strongest peak of energy loss can lie far higher.", "The remaining notes are on the crystal's structure and ground state.", "r²SCAN can give a metal moments that are too large, or that the real one lacks, and can choose the wrong order."], "caution": "The crystal's structure or ground state is in some doubt; see the notes after the results.", "values": {"unscreened_plasma_energy_of_free_electrons_eV": 5.09, "least_unscreened_plasma_energy_over_polarisations_eV": 4.29, "polarisation_of_plasmon_and_onset": "across c", "lowest_plasmon_eV": 7.81, "interband_onset_eV": null, "reflectance_percent": {"450 nm": 67, "550 nm": 71, "633 nm": 73, "650 nm": 73}, "permittivity_at_633_nm": {"ε1": -18, "ε2": 22}, "interband_ε2": {"0.5 eV": 121, "0.75 eV": 97, "1 eV": 68, "1.25 eV": 43, "1.5 eV": 33, "2 eV": 21, "3 eV": 10, "5 eV": 5.1}, "plasmonic_quality_−ε1/ε2_at_633_nm": 0.81, "colour_CIELAB": {"L*": 88, "a*": 0, "b*": 4, "C*": 4}, "sunlight_absorbed_by_an_opaque_piece_percent": 25, "daylight_through_a_10_nm_film_percent": 20, "width_of_hyperbolic_range_eV": 0.0, "absorption_of_a_small_sphere_in_water_um2_per_um3": {"400 to 700 nm": 14, "700 to 1350 nm": 2.6}, "mean_interband_ε2_from_800_to_2500_nm": 68}, "structure": {"cell": {"a": 3.872, "c": 7.723}, "sites": [["Rh", "1a", 0, 0, 0], ["Pd", "1c", 0.5, 0.5, 0], ["Pd", "1d", 0.5, 0.5, 0.5], ["Pd", "4i", 0, 0.5, 0.2533], ["Cu", "1b", 0, 0, 0.5]], "relaxed_in": "r²SCAN", "starting_structure": "a calculated one from the Alexandria database"}, "ground_state": {"method": "r²SCAN", "program": "dft", "energy_above_hull_meV_per_atom": 34, "magnetic_order": "ferromagnetic"}, "notes_on_the_results": {"notes": ["The free electrons' plasma energy is 5.09 eV (5.4 across c and 4.3 along c). The plasmon is given for light polarised across c, where the crystal conducts best. With the transitions between bands, the lowest plasmon lies at 7.81 eV, where that polarisation's ε₁ rises through zero and ε₂, with the free electrons' part, is 1.7. By axis, the lowest plasmons are: 7.81 eV across c and 7.83 eV along c.", "For light polarised across c, the ε₂ of the transitions between bands is already over 1 at 0.3 eV, the lowest energy that is looked at, so no onset is given. A clear window, in which it stays under 1 just above the plasmon, is looked for only where the plasmon lies under 5 eV.", "The absorption of a small sphere of it in water has no strong, clear peak between 0.5 and 5 eV, but rises to 102 μm² per μm³ by 5 eV. The sphere's plasmon needs ε₁ near −3.5 and a small ε₂.", "The remaining notes are on the crystal's structure and ground state.", "The ground state leaves out spin–orbit coupling, which is strong on Rh, and can change or remove the moments, and with them the order and any gap."]}, "run_times": {"this_property": ["r²SCAN single point with independent-particle optics (8 atoms, 784 k-points, 196-point k-mesh for the optics, 147 bands, k·p interpolation between the k-points, spin-polarised): 3.0 min on 4 vCPUs (AMD EPYC)."]}}